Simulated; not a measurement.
{"material": "amorphous Si₇₀N₃₀ at 2.320 g/cm³", "nominal_atomic_percent": {"N": 30.0, "Si": 70.0}, "how_its_cells_were_made": "Learned potentials (NEPs) cooled 6 melts of about 100 atoms (starting temperature 2900 to 3300 K) at 5.1 to 5.8 K/ps, at the stated density. Of several coolings of each, the amorphous one of lowest energy was annealed by the learned potential PET-MAD. The amorphous ones were 6 from NEP89. VASP, in r²SCAN+rVV10 without spin, then relaxed each glass's atoms at 0 K. Springs hindered gas molecules from forming while it was hot. The density is an input. So fast a quench leaves far more dangling bonds than a real film has, and the composition may really crystallise or unmix.", "cell": "Number 6 of 6. One cell's values scatter about the glass's.", "atoms_in_the_cell": {"N": 30, "Si": 70}, "structure": {"method": "A learned potential's quench, last relaxed in r²SCAN+rVV10 by our DFT code.", "cubic_cell_side_angstrom": 11.953, "positions_angstrom": {"N": [[4.65, 9.25, 2.95], [2.68, 10.95, 11.13], [4.27, 11.67, 1.85], [3.32, 8.67, 5.16], [2.13, 8.04, 10.66], [2.62, 1.38, 9.45], [2.62, 5.89, 8.88], [4.46, 9.04, 0.05], [11.06, 1.88, 0.85], [1.24, 10.14, 6.17], [4.1, 3.66, 10.17], [1.55, 0.28, 1.22], [2.6, 0.64, 6.64], [6.02, 10.13, 9.81], [0.95, 8.32, 3.73], [1.71, 2.79, 11.89], [5.17, 5.19, 8.16], [4.84, 1.12, 7.42], [0.31, 0.63, 10.61], [3.22, 6.84, 2.83], [2.21, 10.7, 3.55], [2.9, 8.52, 7.91], [4.57, 11.85, 4.63], [4.8, 10.35, 7.02], [5.39, 7.59, 6.71], [4.84, 7.61, 9.54], [4.0, 1.38, 11.78], [3.06, 3.38, 7.54], [1.39, 10.98, 8.51], [1.83, 9.24, 1.28]], "Si": [[3.92, 10.84, 3.32], [1.14, 11.72, 6.91], [7.38, 10.64, 2.01], [8.38, 9.64, 7.43], [10.66, 4.89, 1.98], [7.31, 2.82, 8.98], [5.73, 6.82, 8.27], [1.83, 9.46, 4.71], [5.56, 9.03, 1.47], [9.79, 6.89, 2.86], [0.6, 1.4, 0.2], [4.21, 7.86, 3.87], [5.74, 1.44, 11.76], [6.85, 11.66, 10.21], [0.64, 6.98, 10.92], [10.77, 0.91, 9.67], [8.12, 7.85, 4.26], [11.71, 8.07, 8.3], [9.11, 5.41, 10.08], [9.27, 11.22, 10.47], [9.64, 3.13, 9.29], [5.63, 1.26, 4.18], [11.77, 4.91, 6.91], [2.85, 3.58, 5.8], [8.92, 10.17, 3.9], [10.59, 1.55, 2.59], [3.69, 4.55, 8.69], [9.62, 2.97, 0.96], [7.0, 7.45, 0.37], [6.21, 10.4, 8.07], [8.71, 3.18, 5.1], [7.96, 6.26, 8.2], [5.91, 0.5, 1.95], [2.73, 9.31, 11.73], [3.06, 2.42, 10.8], [0.62, 5.99, 1.07], [9.8, 9.22, 9.28], [4.11, 8.76, 6.69], [4.19, 11.86, 6.33], [1.09, 4.82, 4.77], [6.03, 6.99, 5.11], [6.62, 4.45, 7.48], [5.84, 3.53, 10.69], [7.55, 1.21, 5.7], [10.23, 3.12, 6.97], [8.77, 7.56, 6.46], [9.12, 11.4, 6.0], [4.71, 3.57, 4.33], [0.15, 3.36, 3.15], [1.76, 11.85, 9.92], [3.08, 5.05, 3.07], [10.99, 7.06, 6.38], [10.24, 7.43, 10.79], [1.74, 7.73, 2.26], [10.93, 0.79, 7.14], [3.17, 0.08, 0.56], [3.12, 7.51, 9.3], [11.82, 7.03, 4.23], [6.5, 0.93, 7.88], [7.37, 5.1, 11.68], [10.75, 11.05, 2.54], [9.25, 8.08, 0.84], [1.45, 9.42, 7.78], [9.34, 10.48, 0.76], [3.26, 1.69, 7.89], [0.84, 5.86, 8.9], [1.19, 10.74, 2.12], [5.59, 8.68, 10.7], [6.64, 4.62, 5.19], [1.69, 3.9, 1.37]]}}, "density": {"method": "It's an input.", "g_per_cm3": 2.32}, "pressure": {"method": "The static pressure at that density, in r²SCAN+rVV10 by our DFT code.", "known_error": "It was within 1.5 GPa of VASP's in 19 films. It depends on the quench, and isn't a prediction of a deposited film's stress.", "gpa": -4.0}, "thermal_conductivity": {"method": "Calculated by the harmonic theory of Allen and Feldman, in r²SCAN+rVV10 without spin, by our plane-wave PAW DFT code. That relaxed the cell's atoms again at its volume, to 0.003 eV/Å, and found its force constants by perturbation theory, at 500 eV and the k-point (¼, ¼, ¼). They were interpolated to 4×4×4 wavevectors. The long-ranged forces of the Born charges are left out in this cell, where the filled and empty levels at that k-point, which may be a defect's, lie within 0.5 eV, and the levels there are smeared by 0.05 eV. A mode's diffusivity sums its couplings to the others by the heat flux, and we gave that sum's delta function a Gaussian's standard deviation of 1.3 meV, which is four spacings of the lower half of the modes. The modes have Bose–Einstein statistics, and the structure is frozen at every temperature. Anharmonicity, the long free paths of sound waves, any electrons' heat and a film's interfaces are left out.", "known_error": "It failed its check, and can read far too low. For 17 films of silicon nitride, silicon and carbon at room temperature, it gave a median 0.7 of the measured value, and 0.4 to 1.0 for eight in ten. It told them apart no better than one constant does. Hydrogenated silicon came out at a third of the measured value, and a bulk diamond-like carbon at under a tenth. Three carbon films read 0.8 to 1.5 at room temperature, and 0.4 to 0.9 at 100 K.", "cautions": ["Some of these results are doubtful; see the notes after them."], "at_300_k_w_per_m_k": 0.751, "along_x_y_and_z_at_300_k_w_per_m_k": [0.604, 0.812, 0.837], "by_temperature_w_per_m_k": {"100 K": 0.384, "150 K": 0.543, "200 K": 0.644, "250 K": 0.708, "300 K": 0.751, "400 K": 0.801, "500 K": 0.828, "600 K": 0.844}, "notes_on_the_results": {"cautions": ["In this cell, halving or doubling the Gaussian changes the value at 100 K by 11%."]}}, "notes_on_the_results": {"remarks": ["The cells that count have small voids, as 2% of their volume lies over 2.5 Å from any atom."]}, "run_times": ["r²SCAN+rVV10 relaxation, perturbation theory and Allen–Feldman sums in our DFT code (100 atoms): 604 s on 16 vCPUs (AMD EPYC)."]}